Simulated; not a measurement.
{"formula": "Ti2Ni2GaSb", "space_group": "I-42d", "property": "surface energy and band edges", "of": {"face": "(0 0 1)", "termination": "half a plane of Ni, with Ti at 1.35 Å beneath it as cut"}, "method": {"name": "r²SCAN on a slab, with HSE06 for the band edges that are marked so", "program": "dft", "known_error": "In our tests on ten faces, ionisation energies were on average 0.4 eV off in HSE06 and 0.8 in r²SCAN, and up to 1.1 and 1.7 too low (MgO), and seven faces' affinities 0.3 and 0.4 eV off on average, and up to 0.9 and 1.2; the surface energy is untested."}, "notes": ["The slab has no spin, so any moment that Ni would take up at the face is left out.", "The band edges given are the crystal's own.", "The surface stress is rough: in our test on one face of a metal, it went from 0.8 to 1.9 N/m with the mesh and the thickness.", "The cut leaves half of one plane on each side, and a face that ends in a whole plane can have very different values.", "The slab is bare and stoichiometric. A learned potential (PET-OMat) chose its cut and starting positions, from which r²SCAN relaxed it, with its middle held. A reconstruction may have been missed.", "The values leave out spin–orbit coupling.", "The remaining notes are on the crystal's structure and ground state.", "In an intermetallic compound, boride, carbide or silicide of a transition metal, the gap in r²SCAN can be too wide as well as too narrow."], "caution": "Some of these results are doubtful; see the notes after them.", "values": {"surface_energy_J_per_m2": 2.17, "ionisation_energy_eV": 4.49, "electron_affinity_eV": 3.85, "ionisation_energy_hse06_eV": 4.53, "electron_affinity_hse06_eV": 3.82, "work_function_eV": 3.92, "gap_at_face_eV": 0.0, "tensile_surface_stress_averaged_over_directions_N_per_m": 1.8, "outer_atoms_move_out_from_slab_middle_A": {"Ni": -0.22}}, "structure": {"cell": {"a": 5.783, "c": 11.537}, "sites": [["Ti", "8c", 0, 0, 0.2422], ["Ni", "8d", 0.2453, 0.25, 0.125], ["Ga", "4a", 0, 0, 0], ["Sb", "4b", 0, 0, 0.5]], "relaxed_in": "r²SCAN", "starting_structure": "a calculated one from the Open Quantum Materials Database", "slab": {"atoms": 36, "thickness_A": 17.3, "surface_cell": {"a": 5.78, "b": 5.78, "gamma": 90.0}}}, "ground_state": {"method": "r²SCAN", "program": "dft", "energy_above_hull_meV_per_atom": 0, "magnetic_order": "none"}, "notes_on_the_results": {"notes": ["The face has states of its own at the Fermi level. Moments or a larger reconstruction could open a gap and lower the energy.", "HSE06 was run on a mesh that is coarse for a slab with no gap, so its band edges are less sure.", "The cut breaks 12.0 Ti–Ni (2.44 to 2.57 Å), 6.0 Ni–Ga (2.49 Å), 6.0 Ni–Sb (2.52 Å), 6.0 Ti–Ga (2.79 Å) and 6.0 Ti–Sb (2.97 Å) bonds per nm², for the two new faces together.", "Another cut of this face gives 2.17 J/m², as the mean of its two sides."]}, "run_times": {"this_property": ["The learned potential PET-OMat, first guess at the structure, which DFT may not use (12 atoms): 8 s on 4 vCPUs (Intel Xeon).", "The learned potential PET-OMat, screening and relaxations of candidate slabs, 3 runs (at most 128 atoms): from 39 s (1 face) to 6.3 min (13 faces) on 16 vCPUs, summing to 7.7 min.", "r²SCAN single point, 21 runs: from 16 s (48 atoms, 6 k-points, cell with vacuum) to 3.9 min (72 atoms, 56 k-points, cell with vacuum) on 16 vCPUs, summing to 23 min.", "r²SCAN single point, 7 runs: from 27 s (12 atoms, 150 k-points) to 79 s (24 atoms, 105 k-points) on 4 vCPUs (Intel Xeon), summing to 5.1 min.", "r²SCAN relaxation in a fixed cell, 13 runs (cell with vacuum): from 13 s (24 atoms, 16 k-points, 4 steps) to 2.7 min (72 atoms, 30 k-points, 4 steps) on 16 vCPUs, summing to 13 min.", "r²SCAN single point with band energies, 3 runs (cell with vacuum): from 60 s (36 atoms, 20 k-points, bands at 29 k-points) to 4.3 min (72 atoms, 56 k-points, bands at 16 k-points) on 16 vCPUs (AMD EPYC), summing to 7.7 min.", "r²SCAN single point with band energies, 2 runs (12 atoms, bands at 1 k-point): 8 s (75 k-points) and 11 s (5×5×5 k-mesh) on 4 vCPUs (Intel Xeon).", "HSE06 single point with band energies (12 atoms, 75 k-points, bands at 2 k-points): 30 s on 16 vCPUs (AMD EPYC).", "HSE06 single point, 5 runs (cell with vacuum): from 70 s (24 atoms, 9 k-points) to 4.4 min (48 atoms, 9 k-points) on 16 vCPUs, summing to 13 min.", "Together these used 18 vCPU-hours.", "These runs were for 5 cuts of its faces together."]}}